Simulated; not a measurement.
{"formula": "Ba2RhO4", "space_group": "I4_1/acd", "property": "lattice thermal conductivity", "of": {"temperature_K": 300}, "method": {"name": "the phonons' Boltzmann equation with three-phonon, four-phonon and isotope scattering but none by electrons or spins, and wave-like tunnelling between branches, on forces from r²SCAN", "program": "The DFT code, phono3py 4.13 and FourPhonon 1.3, with our own scripts for the force constants", "known_error": "In our test on six metals, against the lattice's part in published calculations that have the electrons' scattering, three came within 15% and three were about 2 to 4 times too high, and four carbides and nitrides that we checked for their high values were 4 to 9 times too high."}, "notes": ["The crystal is taken as perfectly ordered, and any mixing of its elements on one kind of site, as in a solid solution, would usually lower the conductivity, and greatly if their masses differ widely.", "The conductivity is a mean over directions, for the perfect lattice as it is at 0 K, whether or not that survives to this temperature.", "The force constants were fitted to the forces in 50 randomly displaced supercells, without the long-range forces of Born charges, which need a gap.", "The forces are those of the ferromagnetic state that was calculated, at 0 K. Heat that the spins carry is left out, and so is their scattering of phonons. That scattering would lower the lattice's part, above all where the spins are disordered.", "In r²SCAN the crystal has no gap, or one of under 0.1 eV. Heat that electrons carry, which is most of a good metal's, is left out, and so is their scattering of phonons. In our test, InAs, InSb and black phosphorus, whose calculated gaps are under 0.1 eV, came within 13% of their measured conductivities. Cu, TiC and θ-TaN came within 15% of the lattice's part in published calculations that have that scattering, but W was 4 times as high. Al was about 2 to 3.5 times as high as published even without it. TiN, HfN, TaC and NbC, which were checked for their high values, were 4 to 9 times as high as published lattice parts.", "The strongest bonds set the cubic forces' share, which says little of a loosely held atom.", "The carriers' medians are weighted by the heat that each mode carries, and that of the free path needn't be the product of the other two. These medians follow whichever modes still carry the heat, so more scattering can raise them.", "Branches are counted from the lowest at each wavevector.", "The phonons' mesh has 150 wavevectors, and a listed mode's share of the heat is that of all its equivalent wavevectors together. The modes nearest Γ also stand for the longer waves that the mesh misses, so their shares, and those of the lowest frequencies, depend on the mesh. The four-phonon rates are sampled at random, so the lifetime and share of a mode that is scattered mostly that way can be far off.", "Tunnelling between branches is in the conductivity, and is left out of the shares of the heat and of the medians.", "This cell is nearly made up of copies of a smaller one, whose branches it folds together, so tunnelling's share isn't settled. In our test, on structures that a learned potential relaxed and with its forces, practically pure MgO, Si and AlN in cells of 16 to 64 atoms got 11 to 25% less conductivity than in their own cells, and up to 22% of it counted as tunnelling, against under 1%.", "The heat capacity and the diffusivity too are the vibrations' alone.", "The supercells' electrons are smeared by 0.2 eV, which weakens any anomaly that comes from the Fermi surface.", "Wavevectors q are in the reciprocal axes of the conventional cell.", "The remaining notes are on the crystal's structure and ground state.", "Without a U, r²SCAN can turn an insulating oxide or halide with moments into a metal.", "r²SCAN can give a metal moments that are too large, or that the real one lacks, and can choose the wrong order."], "caution": "Some of these results are doubtful; see the notes after them.", "values": {"conductivity_W_per_m_K": 2.4, "conductivity_by_axis_W_per_m_K": {"a": 2.8, "b": 2.8, "c": 1.6}, "isotopically_pure_conductivity_W_per_m_K": 2.4, "conductivity_in_100_nm_grains_W_per_m_K": 2.0, "conductivity_by_axis_within_one_100_nm_grain_W_per_m_K": {"a": 2.5, "b": 2.5, "c": 1.2}, "frequency_below_which_heat_is_carried_in_100_nm_grains_cm-1": {"50%": 64, "90%": 337}, "percent_of_heat_by_the_lowest_three_branches_in_100_nm_grains": 46, "lattice_thermal_diffusivity_mm2_per_s": 1.0, "isochoric_heat_capacity_MJ_per_m3_K": 2.35, "heat_carriers": {"median_free_path_nm": 13, "median_speed_km_per_s": 2.4, "median_lifetime_ps": 5.8, "percent_of_heat_capacity_that_carries_half_the_heat": 1.2}, "frequency_below_which_heat_is_carried_cm-1": {"50%": 62, "90%": 283}, "percent_of_heat_by_frequency_cm-1": {"0 to 50": 36, "50 to 100": 35, "100 to 150": 6, "150 to 200": 9, "200 to 250": 4, "250 to 300": 1, "300 to 350": 2, "350 to 400": 1, "400 to 450": 1, "450 to 500": 2, "over 500": 3}, "percent_of_heat_by_branch": {"1": 23, "2": 19, "3": 9, "4": 8, "5": 8, "6": 0, "7 to 84": 33}, "modes_that_carry_the_most_heat": [{"branch": 5, "at": "q = (1/5, 0, 1/3)", "equivalent_wavevectors": 8, "frequency_cm-1": 64, "speed_km_per_s": 4.5, "lifetime_ps": 5.8, "percent_of_heat": 6.3}, {"branch": 4, "at": "q = (1/5, 0, 0)", "equivalent_wavevectors": 4, "frequency_cm-1": 62, "speed_km_per_s": 4.7, "lifetime_ps": 5.9, "percent_of_heat": 3.9}, {"branch": 1, "at": "q = (1/5, 0, 2/3)", "equivalent_wavevectors": 8, "frequency_cm-1": 37, "speed_km_per_s": 2.5, "lifetime_ps": 15, "percent_of_heat": 3.9}, {"branch": 1, "at": "q = (1/5, 0, 0)", "equivalent_wavevectors": 4, "frequency_cm-1": 29, "speed_km_per_s": 2.5, "lifetime_ps": 19, "percent_of_heat": 3.7}, {"branch": 2, "at": "q = (1/5, 0, 1/3)", "equivalent_wavevectors": 8, "frequency_cm-1": 33, "speed_km_per_s": 2.5, "lifetime_ps": 9.4, "percent_of_heat": 3.2}, {"branch": 1, "at": "q = (1/5, 0, 1/3)", "equivalent_wavevectors": 8, "frequency_cm-1": 32, "speed_km_per_s": 2.7, "lifetime_ps": 8.4, "percent_of_heat": 3.2}, {"branch": 1, "at": "q = (0, 0, 1/3)", "equivalent_wavevectors": 2, "frequency_cm-1": 10, "speed_km_per_s": 2.4, "lifetime_ps": 150, "percent_of_heat": 2.9}, {"branch": 2, "at": "q = (0, 0, 1/3)", "equivalent_wavevectors": 2, "frequency_cm-1": 10, "speed_km_per_s": 2.4, "lifetime_ps": 150, "percent_of_heat": 2.9}], "heat_capacity_weighted_anharmonic_linewidth_percent_of_frequency": 5.3, "cubic_forces_at_classical_thermal_displacements_percent_of_harmonic": 19, "four_phonon_percent_of_heat_carrying_phonons_scattering": 22, "tunnelling_percent_of_conductivity": null}, "structure": {"origin_choice": 2, "cell": {"a": 5.66, "c": 26.705}, "sites": [["Ba", "16d", 0, 0.25, 0.0527], ["Rh", "8a", 0, 0.25, 0.375], ["O", "16d", 0, 0.25, 0.2983], ["O", "16f", 0.2351, 0.4851, 0.125]], "relaxed_in": "r²SCAN", "starting_structure": "a calculated one from the Alexandria database"}, "ground_state": {"method": "r²SCAN", "program": "dft", "energy_above_hull_meV_per_atom": 10, "magnetic_order": "ferromagnetic", "kind_of_order_is_decided_in_this_method": false}, "notes_on_the_results": {"notes": ["The conductivity would be 31% higher without four-phonon scattering, and unchanged in the relaxation-time approximation.", "Our own correction for the longest sound waves, which phono3py's mesh samples poorly, gives 6% of the conductivity.", "The grains' walls are taken to scatter every phonon. The conductivity in grains includes 0.38 W/(m K) of tunnelling, which was calculated again with the walls' scattering added to the modes' widths. The values by axis within one grain include tunnelling.", "Tunnelling isn't calculated again for the mean values without four-phonon scattering and with one isotope of each element, but is held at 0.38 W/(m K).", "By the fitted force constants, the lowest optical mode at Γ is 47 cm⁻¹, moving the atoms mostly perpendicular to c, with 57% of its kinetic energy on Ba, 27% on Rh and 16% on O; and the lowest mode of the waves that double the cell, at the zone-boundary point q = (0, 0, 1), is 29 cm⁻¹, moving the atoms mostly perpendicular to c, with 62% of its kinetic energy on Ba, 24% on Rh and 15% on O. Under 40 cm⁻¹ the fit can be off by tens of cm⁻¹, and can hide a weak instability. A mode can be low because its atoms are heavy, so these shares needn't show which atom is held most loosely.", "At 300 K its phonons are strongly damped. Heat then also shifts their frequencies, which is left out, and can change the value by a third or more.", "A separate calculation of its harmonic spectrum, by frozen waves, found no imaginary mode at its own wavevectors.", "The remaining notes are on the crystal's structure and ground state.", "The magnetic order is undecided, since the lowest states are too close to rank with confidence.", "The Rh ions lie on a symmetry axis and, by a rough count from the net moment, may have their d level partly filled. Uniform strains that split it led to no clearly lower state, but no run started from a Jahn–Teller distortion that alternates from ion to ion. So r²SCAN could have missed a gap that needs such a distortion, or an order of the orbitals or charges.", "The ground state leaves out spin–orbit coupling, which is strong on Rh, and can change or remove the moments, and with them the order and any gap."]}, "run_times": {"this_property": ["Drawing of randomly displaced supercells: 2 s on 4 vCPUs (AMD EPYC).", "r²SCAN single point, 54 runs (spin-polarised): from 43 s (84 atoms, 12 k-points) to 11 min (140 atoms, 36 k-points) on 16 vCPUs, summing to 2.9 h.", "phono3py and FourPhonon, phonon Boltzmann transport with three-phonon scattering and randomly sampled four-phonon processes, after a fit of force constants to given forces (28 atoms, 150 three-phonon q-points): 3.1 min on 16 vCPUs (Intel Xeon).", "Together these used 48 vCPU-hours."]}}